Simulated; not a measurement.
{"material": "amorphous SiO₂/largely crystalline HfO₂ with an oxide layer of 75% V and 25% Be", "family": "dipole layers between amorphous silica and largely crystalline hafnia", "design": {"dopant": "Be", "codopant": "V", "share": 75}, "added_cations_1e14_per_cm2": {"Be": 1.81, "V": 5.44}, "method": "Learned potentials made this structure. NEP89 quenched the two films, and PET-MAD relaxed them, and then, with every mass set to 25 u, melted the middle of the stack at 5000 K, held it at 3200 K for 4.5 ps, cooled it to 1400 K in 9 ps and then to 100 K, and relaxed it. r²SCAN at 500 eV (PAW, Γ point, dipole correction) then relaxed it for up to 12 steps, towards 0.12 eV/Å. Atoms tagged 0 stayed where the potentials put them, and those tagged 2 moved as one body. The undoped stacks' and crystalline oxides' values were calculated beforehand in the DFT code, with the same PAW files. A threshold shift is the vacuum step of a blank, which is the same stack with a layer of HfO₂, less this stack's.", "check_against_measurements": "This method missed its check: for six elements, differences between mean shifts were 0.32 V off, where 0.25 was allowed and predicting no change gives 0.44. That supports a large change's direction, and not its size. The other quantities are unchecked. No measured shift was compared for Be. No measured shift was compared for V.", "limits": "There is no silicon channel, gate metal or fixed charge, and the layer was put at the interface by hand. The potentials have no explicit long-range electrostatics. PET-MAD's energies favour large dipoles more than r²SCAN's do, so it probably exaggerates differences between layers. The slab's free faces can set its gap. The melt's height is fixed by an assumed volume for each oxide, which the added thickness mostly repeats.", "note": "This is one small glass. Its step scatters from glass to glass by 0.6 to 1.2 V, depending on the layer, so only the mean of many is a prediction. A state's shares are as the DFT code divides it among the atoms, and another division would give other shares.", "zero_of_the_shifts": "The blank only adds HfO₂ to HfO₂, which should shift nothing, yet its vacuum step lies 0.26 ± 0.05 V from that of the stack with no layer, for an unknown cause. So the zero of these shifts is unsure by about that much, and those from the blank were mostly more negative than the measured ones.", "threshold_shift_of_all_cells_V": {"mean": 0.0, "standard_error": 0.072, "cells": 127, "mean_from_the_stack_with_no_layer": 0.265}, "r2SCAN": {"vacuum_step_hafnia_less_silica_eV": -2.311, "slab_gap_eV": 2.015, "highest_filled_state_shares": {"O": 0.94, "Si": 0.02, "Hf": 0.02, "V": 0.0, "Be": 0.02}, "lowest_empty_state_shares": {"O": 0.26, "Si": 0.0, "Hf": 0.04, "V": 0.71, "Be": 0.0}, "threshold_shift_V": 0.973, "largest_force_left_eV_per_angstrom": 0.111, "dopants": {"Be": {"effective_coordination_number": 2.77, "oxygen_bond_angstrom": 1.536, "share_of_its_oxygens_on_Si": 0.67, "share_of_its_oxygens_on_Hf": 0.33}, "V": {"effective_coordination_number": 3.57, "oxygen_bond_angstrom": 1.702, "share_of_its_oxygens_on_Si": 0.21, "share_of_its_oxygens_on_Hf": 0.67}}, "Si_O_Si_bridges": 41, "oxygens_on_one_Si": 14, "O_O_bonds": 0}, "structure_from_the_learned_potentials": {"cell_angstrom": [10.5, 10.5, 30.0], "elements": "O Si O O O O Si O O O Si O O O Si O O Si O Si O Si O O O Si O Si Si O Si Si O O O O Si O O O O O Si O O O O O Si Si Si Si O O O O O O O O Si O O Si Si Si O O Si O Si O Hf O O O Hf Hf Hf O O O Hf Hf O O O Hf Hf O O Hf O O O O Hf O O Hf Hf Hf O O O O O O Hf O Hf O O O O O Hf O Hf Hf O Hf O Hf O O O O O O Hf O Hf O O O O O Hf Hf O O O O O V O O V V O O O O O O Be V O V O O O O O Be O V O", "tags": "1010111101100101101110101000101111011100001000010010101001000001011011002222222111221221121211111221122211222111212121212121212122112212121112111111111111111111111111111", "positions_angstrom": [[5.908, 1.445, 13.075], [9.276, 6.598, 9.028], [1.403, 9.916, 10.722], [2.996, 5.014, 5.311], [7.683, 2.287, 11.217], [8.804, 8.061, 11.989], [7.765, 3.293, 15.23], [9.877, 10.448, 12.4], [1.563, 6.036, 7.042], [8.717, 6.066, 10.416], [0.219, 0.467, 11.093], [9.256, 2.443, 7.596], [2.486, 1.594, 9.036], [7.682, 9.504, 13.828], [8.118, 1.306, 7.485], [9.554, 0.651, 9.966], [4.017, 5.764, 12.16], [5.619, 5.34, 8.582], [3.633, 0.507, 11.625], [3.024, 9.76, 10.672], [8.014, 3.095, 13.62], [3.418, 9.474, 7.565], [2.682, 3.831, 13.328], [8.483, 7.932, 8.51], [1.678, 2.77, 15.501], [4.455, 5.193, 6.014], [5.246, 6.572, 5.652], [1.819, 4.564, 6.379], [2.689, 1.561, 15.946], [4.248, 5.209, 7.672], [2.183, 4.178, 14.85], [1.65, 2.762, 9.902], [1.307, 5.666, 12.061], [9.295, 5.658, 12.98], [0.328, 7.123, 8.975], [6.81, 6.259, 12.135], [8.466, 9.561, 12.431], [2.657, 3.832, 10.649], [0.644, 3.569, 8.883], [4.739, 2.2, 7.728], [10.146, 8.079, 6.6], [4.772, 8.794, 6.989], [8.438, 6.489, 11.953], [6.522, 4.073, 8.063], [7.016, 1.912, 6.451], [3.622, 9.763, 9.168], [6.17, 6.789, 8.11], [7.501, 10.214, 11.251], [5.922, 2.996, 6.972], [5.887, 7.631, 6.737], [7.988, 0.966, 10.334], [8.675, 8.676, 7.084], [0.983, 5.324, 14.688], [8.685, 10.321, 7.133], [0.909, 1.951, 11.115], [0.257, 4.085, 6.276], [2.465, 3.141, 6.9], [6.163, 3.616, 15.279], [2.119, 8.528, 7.418], [7.323, 1.287, 8.899], [10.026, 3.853, 7.729], [3.101, 0.407, 6.832], [5.366, 3.873, 5.712], [5.592, 5.31, 11.714], [0.922, 7.451, 7.481], [6.893, 2.682, 12.566], [5.795, 3.823, 12.245], [9.201, 5.213, 8.129], [2.592, 4.756, 11.996], [5.403, 5.294, 10.131], [3.167, 1.871, 7.58], [7.318, 8.254, 6.246], [9.69, 2.408, 23.159], [8.335, 9.412, 24.62], [3.085, 5.908, 24.63], [8.335, 5.907, 24.621], [9.703, 5.907, 23.152], [7.034, 4.155, 24.259], [9.703, 9.409, 23.151], [2.126, 9.286, 20.739], [4.056, 3.812, 18.881], [8.411, 9.551, 20.665], [1.788, 7.657, 24.26], [7.04, 7.658, 24.251], [1.593, 5.48, 19.763], [8.277, 0.672, 22.669], [5.885, 2.41, 24.688], [7.916, 4.419, 20.593], [6.771, 7.877, 20.816], [3.027, 4.15, 22.678], [0.316, 2.95, 18.096], [1.78, 0.66, 24.267], [9.544, 5.751, 21.085], [8.756, 1.47, 18.909], [6.758, 5.958, 20.97], [2.006, 0.259, 16.553], [1.843, 9.484, 18.084], [0.633, 2.408, 24.689], [5.556, 4.156, 22.875], [4.822, 1.881, 19.064], [2.968, 4.24, 20.465], [4.451, 5.908, 23.157], [0.307, 4.155, 22.876], [5.895, 5.913, 24.679], [3.396, 1.229, 14.445], [9.317, 2.542, 20.999], [3.039, 7.66, 22.675], [5.555, 0.662, 22.875], [4.438, 2.409, 23.166], [0.66, 0.439, 19.31], [2.336, 0.771, 20.699], [8.289, 7.457, 19.244], [5.896, 9.406, 24.681], [3.86, 2.107, 16.92], [5.566, 7.66, 22.863], [6.215, 2.55, 17.743], [7.034, 0.661, 24.258], [3.34, 0.468, 19.026], [4.45, 9.41, 23.159], [6.29, 8.785, 15.053], [3.076, 2.411, 24.648], [7.702, 1.173, 20.595], [8.278, 4.149, 22.67], [3.548, 7.879, 20.397], [0.644, 5.912, 24.683], [4.961, 9.121, 21.13], [3.084, 9.411, 24.631], [6.625, 2.833, 20.522], [0.307, 0.662, 22.876], [3.026, 0.672, 22.68], [4.918, 3.939, 16.745], [9.824, 7.5, 15.032], [1.782, 4.155, 24.266], [8.327, 2.41, 24.638], [8.86, 4.724, 18.818], [0.317, 7.659, 22.866], [8.185, 1.867, 15.885], [8.29, 7.66, 22.666], [7.332, 0.907, 17.313], [10.35, 6.156, 19.309], [5.788, 5.562, 17.536], [0.643, 9.405, 24.682], [3.99, 5.94, 21.032], [4.735, 7.893, 16.442], [1.398, 2.62, 20.488], [9.106, 8.927, 19.118], [8.662, 9.692, 17.736], [3.051, 8.059, 18.549], [0.502, 6.838, 15.83], [5.849, 7.253, 17.454], [3.377, 4.739, 15.756], [1.304, 8.11, 16.594], [4.665, 9.547, 13.646], [3.964, 2.242, 20.977], [3.552, 8.448, 11.46], [0.222, 8.261, 19.059], [0.271, 5.572, 13.179], [4.387, 0.637, 13.19], [5.281, 7.262, 13.945], [3.89, 7.627, 13.056], [10.294, 5.954, 17.244], [7.22, 7.691, 16.517], [6.335, 0.471, 19.295], [5.639, 7.793, 19.175], [8.602, 4.43, 15.945], [9.134, 4.844, 17.239], [6.116, 10.335, 16.215], [10.458, 2.087, 19.368], [2.614, 7.555, 13.992]]}, "structure_after_r2SCAN": {"cell_angstrom": [10.5, 10.5, 30.0], "elements": "O Si O O O O Si O O O Si O O O Si O O Si O Si O Si O O O Si O Si Si O Si Si O O O O Si O O O O O Si O O O O O Si Si Si Si O O O O O O O O Si O O Si Si Si O O Si O Si O Hf O O O Hf Hf Hf O O O Hf Hf O O O Hf Hf O O Hf O O O O Hf O O Hf Hf Hf O O O O O O Hf O Hf O O O O O Hf O Hf Hf O Hf O Hf O O O O O O Hf O Hf O O O O O Hf Hf O O O O O V O O V V O O O O O O Be V O V O O O O O Be O V O", "tags": "1010111101100101101110101000101111011100001000010010101001000001011011002222222111221221121211111221122211222111212121212121212122112212121112111111111111111111111111111", "positions_angstrom": [[5.879, 1.459, 13.082], [9.276, 6.598, 9.028], [1.39, 9.92, 10.71], [2.996, 5.014, 5.311], [7.668, 2.289, 11.229], [8.745, 8.07, 12.001], [7.655, 3.439, 15.206], [9.857, 10.445, 12.392], [1.563, 6.036, 7.042], [8.69, 6.081, 10.409], [0.204, 0.47, 11.091], [9.256, 2.443, 7.596], [2.486, 1.594, 9.036], [7.65, 9.556, 13.83], [8.118, 1.306, 7.485], [9.542, 0.662, 9.967], [3.985, 5.78, 12.16], [5.619, 5.34, 8.582], [3.611, 0.529, 11.613], [3.01, 9.775, 10.664], [7.92, 3.192, 13.607], [3.418, 9.474, 7.565], [2.606, 3.894, 13.323], [8.483, 7.932, 8.51], [1.578, 2.848, 15.476], [4.455, 5.193, 6.014], [5.246, 6.572, 5.652], [1.819, 4.564, 6.379], [2.594, 1.642, 15.909], [4.248, 5.209, 7.672], [2.091, 4.257, 14.832], [1.644, 2.76, 9.899], [1.281, 5.725, 12.026], [9.261, 5.682, 12.966], [0.328, 7.123, 8.975], [6.769, 6.24, 12.114], [8.436, 9.578, 12.431], [2.632, 3.846, 10.652], [0.644, 3.569, 8.883], [4.739, 2.2, 7.728], [10.146, 8.079, 6.6], [4.772, 8.794, 6.989], [8.392, 6.5, 11.942], [6.522, 4.073, 8.063], [7.016, 1.912, 6.451], [3.622, 9.763, 9.168], [6.17, 6.789, 8.11], [7.482, 10.223, 11.243], [5.922, 2.996, 6.972], [5.887, 7.631, 6.737], [7.977, 0.972, 10.335], [8.675, 8.676, 7.084], [0.9, 5.41, 14.658], [8.685, 10.321, 7.133], [0.902, 1.95, 11.114], [0.257, 4.085, 6.276], [2.465, 3.141, 6.9], [6.045, 3.718, 15.266], [2.119, 8.528, 7.418], [7.323, 1.287, 8.899], [10.026, 3.853, 7.729], [3.101, 0.407, 6.832], [5.366, 3.873, 5.712], [5.545, 5.308, 11.693], [0.922, 7.451, 7.481], [6.842, 2.704, 12.546], [5.716, 3.807, 12.194], [9.201, 5.213, 8.129], [2.552, 4.798, 11.977], [5.332, 5.311, 10.118], [3.167, 1.871, 7.58], [7.318, 8.254, 6.246], [9.572, 2.502, 23.137], [8.217, 9.506, 24.598], [2.966, 6.002, 24.607], [8.217, 6.002, 24.599], [9.585, 6.001, 23.13], [6.915, 4.25, 24.236], [9.585, 9.503, 23.128], [2.028, 9.375, 20.72], [3.946, 3.898, 18.856], [8.313, 9.647, 20.647], [1.67, 7.752, 24.237], [6.922, 7.753, 24.228], [1.474, 5.549, 19.723], [8.158, 0.766, 22.647], [5.767, 2.504, 24.665], [7.812, 4.52, 20.568], [6.668, 7.966, 20.804], [2.909, 4.244, 22.656], [0.233, 3.057, 18.084], [1.662, 0.754, 24.244], [9.44, 5.847, 21.053], [8.664, 1.589, 18.892], [6.656, 6.047, 20.964], [1.904, 0.342, 16.516], [1.741, 9.574, 18.048], [0.514, 2.502, 24.667], [5.438, 4.25, 22.852], [4.71, 1.958, 19.035], [2.86, 4.328, 20.434], [4.332, 6.002, 23.135], [0.189, 4.25, 22.854], [5.777, 6.007, 24.657], [3.329, 1.306, 14.422], [9.222, 2.631, 20.983], [2.921, 7.754, 22.653], [5.436, 0.756, 22.852], [4.32, 2.504, 23.144], [0.557, 0.527, 19.282], [2.226, 0.858, 20.672], [8.155, 7.562, 19.22], [5.778, 9.501, 24.658], [3.749, 2.197, 16.896], [5.447, 7.754, 22.841], [6.102, 2.642, 17.727], [6.915, 0.755, 24.236], [3.228, 0.546, 19.003], [4.332, 9.504, 23.136], [6.247, 8.87, 15.053], [2.958, 2.505, 24.625], [7.603, 1.272, 20.575], [8.159, 4.243, 22.648], [3.449, 7.973, 20.366], [0.525, 6.006, 24.661], [4.856, 9.214, 21.117], [2.966, 9.505, 24.609], [6.531, 2.926, 20.536], [0.188, 0.757, 22.853], [2.907, 0.766, 22.658], [4.806, 4.034, 16.734], [9.748, 7.6, 14.96], [1.664, 4.249, 24.243], [8.209, 2.504, 24.616], [8.725, 4.839, 18.775], [0.199, 7.753, 22.844], [8.114, 2.039, 15.894], [8.172, 7.754, 22.643], [7.263, 1.039, 17.285], [10.243, 6.245, 19.272], [5.671, 5.66, 17.53], [0.524, 9.5, 24.66], [3.865, 6.028, 21.006], [4.665, 8.007, 16.43], [1.284, 2.708, 20.483], [9.0, 9.022, 19.101], [8.57, 9.798, 17.722], [2.946, 8.152, 18.523], [0.403, 6.931, 15.784], [5.76, 7.349, 17.456], [3.268, 4.831, 15.746], [1.196, 8.198, 16.559], [4.601, 9.61, 13.663], [3.848, 2.328, 20.951], [3.529, 8.465, 11.467], [0.11, 8.346, 19.048], [0.237, 5.638, 13.136], [4.337, 0.688, 13.185], [5.288, 7.34, 13.921], [3.874, 7.642, 13.044], [10.171, 6.082, 17.206], [7.145, 7.772, 16.527], [6.239, 0.568, 19.273], [5.516, 7.868, 19.18], [8.448, 4.621, 15.902], [8.977, 5.015, 17.203], [6.082, 10.443, 16.181], [10.366, 2.185, 19.349], [2.607, 7.566, 13.991]]}, "run_times": ["melt and quench of 2 cells with the learned potential PET-MAD, 64 runs (169 atoms): 3,076 to 5,686 s each on 4 vCPUs (AMD EPYC, Intel Xeon).", "r²SCAN relaxation, 127 runs (169 atoms): 107 to 1,197 s each on 16 vCPUs (AMD EPYC, Intel Xeon).", "HSE06 single point, 4 runs (169 atoms): 589 to 665 s each on 16 vCPUs (AMD EPYC)."]}